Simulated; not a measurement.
{"material": "amorphous C₅₂Si₃₄H₁₄ at 2.204 g/cm³", "nominal_atomic_percent": {"C": 52.0, "H": 14.0, "Si": 34.0}, "how_its_cells_were_made": "Learned potentials (NEPs) cooled 6 melts of about 114 atoms (starting temperature 3600 to 4000 K) at 8.2 to 31 K/ps, at the stated density. Of several coolings of each, the amorphous one of lowest energy was annealed by the learned potential PET-MAD. The amorphous ones were 6 from the NEP fitted to PBEsol. VASP, in r²SCAN+rVV10 without spin, then relaxed each glass's atoms at 0 K. Springs hindered gas molecules from forming while it was hot. The density is an input. So fast a quench leaves far more dangling bonds than a real film has, and the composition may really crystallise or unmix.", "cell": "Number 6 of 6. One cell's values scatter about the glass's.", "atoms_in_the_cell": {"C": 60, "H": 16, "Si": 39}, "structure": {"method": "A learned potential's quench, last relaxed in r²SCAN+rVV10 by our DFT code.", "cubic_cell_side_angstrom": 11.134, "positions_angstrom": {"C": [[10.07, 5.58, 0.45], [7.65, 8.39, 5.82], [8.41, 1.57, 3.75], [0.68, 7.37, 8.71], [5.69, 6.32, 5.93], [8.86, 8.83, 1.82], [5.19, 1.82, 0.35], [7.03, 4.37, 1.52], [7.49, 3.06, 10.12], [9.94, 4.05, 0.31], [7.97, 5.95, 7.95], [5.85, 7.31, 0.2], [9.93, 2.24, 9.04], [3.55, 10.73, 5.21], [5.74, 0.66, 2.83], [5.66, 8.91, 0.42], [1.05, 9.98, 6.84], [1.32, 2.86, 0.31], [8.62, 4.48, 5.48], [9.38, 8.98, 8.15], [0.83, 1.93, 6.6], [10.66, 4.55, 1.53], [1.06, 4.57, 9.46], [6.44, 8.77, 7.86], [2.86, 6.42, 3.03], [9.88, 4.38, 2.85], [8.07, 7.19, 3.72], [1.81, 6.97, 0.23], [7.19, 6.86, 10.75], [2.62, 9.8, 2.56], [3.82, 4.77, 0.18], [1.06, 4.14, 1.47], [3.48, 8.42, 7.39], [4.4, 10.56, 9.58], [9.48, 0.52, 6.43], [8.41, 8.48, 4.57], [6.65, 10.01, 11.11], [9.49, 3.46, 5.74], [3.78, 0.36, 6.59], [8.4, 1.33, 0.74], [2.87, 1.71, 2.87], [3.52, 2.58, 8.88], [7.13, 9.64, 6.57], [9.08, 9.91, 2.64], [3.0, 7.69, 10.54], [6.01, 2.54, 5.78], [3.19, 10.49, 1.25], [5.27, 8.54, 3.61], [11.03, 1.45, 3.04], [6.86, 4.23, 3.07], [8.72, 9.72, 4.05], [6.55, 10.76, 5.65], [6.18, 0.93, 8.4], [7.48, 0.42, 8.73], [1.73, 10.76, 8.13], [6.02, 3.58, 6.69], [8.01, 7.61, 2.22], [0.48, 0.3, 4.02], [5.02, 5.95, 8.73], [6.4, 3.9, 9.76]], "H": [[3.31, 2.44, 3.57], [8.95, 5.5, 8.13], [2.33, 10.98, 0.77], [1.09, 4.72, 8.38], [4.85, 5.7, 5.62], [7.77, 7.7, 10.34], [9.17, 8.86, 0.78], [1.6, 9.47, 2.33], [1.31, 7.7, 0.88], [3.57, 5.81, 3.61], [0.13, 10.46, 3.65], [1.9, 6.3, 3.55], [5.95, 4.76, 3.39], [1.04, 2.65, 5.8], [7.69, 9.72, 0.1], [1.13, 10.69, 9.04]], "Si": [[5.55, 0.9, 6.58], [6.62, 0.63, 1.01], [3.92, 9.39, 11.07], [2.55, 3.65, 10.24], [4.39, 6.39, 10.48], [2.38, 1.4, 7.53], [7.14, 5.1, 6.48], [5.5, 3.79, 0.4], [6.8, 5.71, 9.35], [8.09, 7.81, 7.59], [11.06, 8.7, 7.8], [3.35, 8.25, 3.5], [11.03, 3.24, 10.17], [8.57, 10.49, 7.53], [6.42, 7.49, 4.74], [2.63, 9.1, 5.77], [9.33, 0.7, 2.31], [10.08, 2.22, 7.16], [5.05, 3.88, 8.35], [4.19, 0.98, 1.78], [8.53, 5.22, 3.75], [8.23, 6.11, 0.98], [1.3, 2.35, 2.07], [8.31, 3.27, 0.7], [2.37, 7.8, 8.77], [2.38, 0.13, 3.81], [4.74, 1.33, 9.71], [2.44, 5.53, 1.35], [6.2, 10.04, 9.26], [5.36, 10.43, 4.2], [8.46, 1.52, 9.91], [8.31, 0.19, 4.99], [6.13, 8.06, 1.97], [5.1, 7.4, 7.45], [6.74, 2.37, 3.84], [0.15, 0.27, 5.89], [3.5, 10.23, 8.02], [9.89, 2.83, 3.89], [0.45, 6.22, 10.24]]}}, "density": {"method": "It's an input.", "g_per_cm3": 2.2}, "pressure": {"method": "The static pressure at that density, in r²SCAN+rVV10 by our DFT code.", "known_error": "It was within 1.5 GPa of VASP's in 19 films. It depends on the quench, and isn't a prediction of a deposited film's stress.", "gpa": -8.2}, "thermal_conductivity": {"method": "Calculated by the harmonic theory of Allen and Feldman, in r²SCAN+rVV10 without spin, by our plane-wave PAW DFT code. That relaxed the cell's atoms again at its volume, to 0.003 eV/Å, and found its force constants by perturbation theory, at 500 eV and the k-point (¼, ¼, ¼). They were interpolated to 4×4×4 wavevectors. The long-ranged forces of the Born charges are left out in this cell, where the filled and empty levels at that k-point, which may be a defect's, lie within 0.5 eV, and the levels there are smeared by 0.05 eV. A mode's diffusivity sums its couplings to the others by the heat flux, and we gave that sum's delta function a Gaussian's standard deviation of 1.8 meV, which is four spacings of the lower half of the modes. The modes have Bose–Einstein statistics, and the structure is frozen at every temperature. Anharmonicity, the long free paths of sound waves, any electrons' heat and a film's interfaces are left out.", "known_error": "It failed its check, and can read far too low. For 17 films of silicon nitride, silicon and carbon at room temperature, it gave a median 0.7 of the measured value, and 0.4 to 1.0 for eight in ten. It told them apart no better than one constant does. Hydrogenated silicon came out at a third of the measured value, and a bulk diamond-like carbon at under a tenth. Three carbon films read 0.8 to 1.5 at room temperature, and 0.4 to 0.9 at 100 K.", "cautions": ["Some of these results are doubtful; see the notes after them."], "at_300_k_w_per_m_k": 0.974, "along_x_y_and_z_at_300_k_w_per_m_k": [0.884, 0.994, 1.05], "by_temperature_w_per_m_k": {"100 K": 0.415, "150 K": 0.636, "200 K": 0.792, "250 K": 0.9, "300 K": 0.974, "400 K": 1.07, "500 K": 1.12, "600 K": 1.15}, "notes_on_the_results": {"cautions": ["In this cell, halving or doubling the Gaussian changes the value at 100 K by 21%."]}}, "run_times": ["r²SCAN+rVV10 relaxation, perturbation theory and Allen–Feldman sums in our DFT code (115 atoms): 610 s on 16 vCPUs (AMD EPYC)."]}